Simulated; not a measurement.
{"formula": "Fe6Ni5Pt", "space_group": "Cmmm", "property": "electric field gradients and quadrupole couplings", "method": {"name": "r²SCAN", "program": "our DFT code", "known_error": "These runs use our DFT code's usual PAW data, as the ground state did."}, "notes": ["The gradients are for atoms at rest. Vzz is the tensor's principal value of largest size. A coupling is the size of eQVzz/h, for the isotope's tabulated quadrupole moment Q (Stone, IAEA, INDC(NDS)-0833, 2021). A site's number counts its element's sites in the structure's order.", "Spin–orbit coupling is left out, which can move the gradients at and beside Pt. In our tests it moved some heavy elements' by next to nothing, and Bi's in Bi₂Se₃ by over half.", "We haven't compared a gradient at Pt with measurement, so the known error doesn't cover it.", "The gradients are those of the magnetic state, whose order, uneven filling of the orbitals or slight distortion can give a site a gradient or an asymmetry that the structure's symmetry forbids. Where it makes a site's atoms differ, the largest is given. An NQR line leaves out the hyperfine field of that order, which would split it.", "The remaining notes are on the crystal's structure and ground state.", "r²SCAN puts the magnetic metals Cr, Fe and Co too low in energy beside many of their compounds, so one that has been made can seem unstable, most of all where that element is among its competing phases.", "r²SCAN can give a metal moments that are too large, or that the real one lacks, and can choose the wrong order."], "structure": {"cell": {"a": 3.6, "b": 10.798, "c": 7.189}, "sites": [["Fe", "4k", 0, 0, 0.2392], ["Fe", "8n", 0, 0.3304, 0.2445], ["Ni", "2b", 0.5, 0, 0], ["Ni", "4i", 0, 0.1669, 0], ["Ni", "4j", 0, 0.171, 0.5], ["Pt", "2c", 0.5, 0, 0.5]], "relaxed_in": "r²SCAN", "starting_structure": "a calculated one from the Alexandria database"}, "values": {"sites": {"Fe1": {"Vzz_1e21_V_per_m2": 2.36, "asymmetry": 0.77}, "Fe2": {"Vzz_1e21_V_per_m2": 3.41, "asymmetry": 0.27}, "Ni1": {"Vzz_1e21_V_per_m2": -1.19, "asymmetry": 0.5, "isotope": "61Ni", "quadrupole_coupling_size_MHz": 4.65, "highest_NQR_line_MHz": 2.42}, "Ni2": {"Vzz_1e21_V_per_m2": -1.16, "asymmetry": 0.18, "isotope": "61Ni", "quadrupole_coupling_size_MHz": 4.56, "highest_NQR_line_MHz": 2.29}, "Ni3": {"Vzz_1e21_V_per_m2": 0.51, "asymmetry": 0.29, "isotope": "61Ni", "quadrupole_coupling_size_MHz": 2.0, "highest_NQR_line_MHz": 1.02}, "Pt": {"Vzz_1e21_V_per_m2": 2.4, "asymmetry": 0.16, "Vzz_axis": "along a"}}}, "ground_state": {"method": "r²SCAN", "program": "our DFT code", "energy_above_hull_meV_per_atom": 8, "magnetic_order": "ferromagnetic"}, "notes_on_the_results": {"notes": ["By Löwdin's projections in our DFT code, Pt's d orbitals hold 9.07 electrons, and dxy + dx²−y² − (dxz + dyz)/2 − dz² is −0.02, with z along the axis of Vzz. These counts move charge from anions to cations, so they compare only between sites with like neighbours, and to about 0.03 electron. A positive imbalance makes Vzz more positive, but uneven p orbitals, which aren't counted, often outweigh it.", "The gradient at Pt is what is left of large parts that cancel.", "The gradient at Ni1, Ni2 and Ni3 is less sure than the known error says. In our repeats of gradients over 0.3 × 10²¹ V/m² that passed our other checks, our DFT code's and VASP's sizes differed by over a quarter at 17 of 48 sites of Ni, against 4% of the sites of most other elements.", "At Fe1, Fe2, Ni1, Ni2 and Ni3, a coarser mesh of k-points may change the gradient by up to a quarter, or by 0.04 × 10²¹ V/m² where it is small."]}, "run_times": {"this_property": ["Our DFT code, r²SCAN single point with electric field gradients (12 atoms, 1,296 k-points, spin-polarised): 2.4 min on 16 vCPUs (Intel Xeon).", "Our DFT code, r²SCAN single point with electric field gradients on a coarser k-mesh as a check (12 atoms, 750 k-points, spin-polarised): 52 s on 16 vCPUs (Intel Xeon).", "Our DFT code, r²SCAN single point (12 atoms, 750 k-points, spin-polarised): 83 s on 16 vCPUs (AMD EPYC).", "Together these used 74 vCPU-minutes."]}}